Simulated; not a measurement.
{"step": "SiH3Cl* → SiH2Cl* + H*", "face": "NiSi(010)", "about": "Part of a network of reactions for the thermal atomic layer deposition of NiSi on itself. The slab was cut from the crystal at rev-vdW-DF2's lattice (a = 5.156, b = 3.364, c = 5.600 Å), and is 6.7 Å thick, with its lowest 40% of atoms held and Ni and Si outermost. In rev-vdW-DF2 its surface energy is 16% above that of the lowest face that was tried, (111), at chemical potentials midway between those of the film's equilibria with its two neighbouring solids. In rev-vdW-DF2's tests of this slab with Cl, CO and an adatom, a finer k-mesh than the energies' moved an energy of adsorption by up to 0.01 eV (0.9%), a wider cell (where the site was the same) by 0.05 eV (3.9%), and more held layers by 0.03 eV (2.3%), where the percentages are of those energies' mean size. Large adsorbates in the wide cell also shift the top atoms sideways, by up to 0.5 Å, which those tests don't cover. ", "method": "Plane-wave PAW DFT in our DFT code. rev-vdW-DF2 made the structures and vibrations, from starts that learned potentials proposed, and r²SCAN+rVV10, optB88-vdW and RPBE are single points on those structures. optB88-vdW is close kin to rev-vdW-DF2, so their agreement shows little, and RPBE has no dispersion, so it binds large fragments too weakly. A star marks what is adsorbed. Each fragment is alone in its cell on a clean face, where a film that grows is crowded and rough. Energies are electronic, with no zero-point energy unless they say so. The slab is Ni40Si40, with its lowest 32 atoms held, in a cell of 1.16 nm² by 22.5 Å, with a dipole correction. Its k-mesh is 2×2 shifted for structures and 3×3 shifted for energies, which are extrapolated from a Gaussian smearing of 0.2 eV. Each energy had a search for lower electronic states. rev-vdW-DF2's also tested for a magnet, and the other methods have spin only where it found one. Wavenumbers are with the slab held still, so by the reduced mass the stretch of a bond to one of its atoms is too low, by up to about half where that atom is much the lighter. Reactants and products are each at their lowest found, and apart, from runs that aren't among those timed here. For a metal complex that any cycle doses, a whole silane, H2, O2, O3 and N2O, that is only among the forms in which it lands from the gas. Free molecules and solids were relaxed in rev-vdW-DF2 too, in cells and meshes of their own, and each method has one cutoff for them and the slab. Atoms count as bonded within 1.22 times the sum of their covalent radii plus 0.1 Å, and hollows of different stacking aren't told apart.", "search": "The learned potential PET-MAD began 18 scans and 40 guesses with the bonds half made, and refined the lowest, which it also tried at 24 other places. Another learned potential climbed from 32 copies of the lowest tops. DFT tried 3 of the lowest paths, and a lower one may exist. Moves between sites and conformers are taken to be faster than the step. One calculator jumped between all these structures, which is the likely cause of any warning on its trajectory's energy.", "known_errors": ["Against 15 barriers of small molecules on Ru, Rh, Ir and NiAl, derived from measurements (three are those of functionals that match molecular beams, one of them RPBE), the mean absolute error was 0.41 eV (46% of the mean size) in rev-vdW-DF2, 0.50 (55%) in r²SCAN+rVV10, 0.35 (39%) in optB88-vdW and 0.16 (18%) in RPBE. On average rev-vdW-DF2 put the 7 from the gas 0.56 eV (77%) too low, the 5 splittings on the surface 0.29 eV (31%) too low and the 3 recombinations 0.28 eV (22%) too high. In rev-vdW-DF2, 29 differences between them of over 0.2 eV (0.87 on average) were 58% off, and 86% had the right sign. So rev-vdW-DF2 missed our pass mark (0.2 eV and 25%, with differences under 50% off and 85% right in sign). RPBE met it. Trends between faces are barely tested. No measured case had a halogen, a precursor or a large ligand, or was on Mo or a silicide.", "A random 162 steps were searched again on PET-MAD alone, about three times as hard and from another seed. In rev-vdW-DF2 its top was over 0.1 eV lower (about 14% of a typical barrier) in 24, and that much higher in 11. Only 10 of the lower ones were converged saddles that lead to the products, and those were at most 0.5 eV lower.", "As a test of the program alone, VASP made r²SCAN+rVV10 single points on the same structures for 1099 steps of smaller fragments without spin. Its barriers differed from our DFT code's by a mean 0.004 eV (0.6% of their mean size), and by at most 0.03."], "outcome": "The top is a saddle that was converged on DFT's forces, with a negative curvature along its mode. DFT relaxations from its two sides gave the structures before and after it. Those could stop at 0.05 eV/Å, so either may be a shelf and no true minimum.", "top_above_the_reactants_eV": {"rev-vdW-DF2": 0.11, "r²SCAN+rVV10": 0.16, "optB88-vdW": 0.12, "RPBE": 0.16, "range": "0.05 eV, 36% of their mean size (0.05 eV without RPBE)"}, "top_above_the_free_molecule_eV": {"rev-vdW-DF2": -0.84, "r²SCAN+rVV10": -0.98, "optB88-vdW": -0.73, "RPBE": -0.06, "range": "0.92 eV, 141% of their mean size (0.25 eV without RPBE)", "signs": "agree"}, "reaction_energy_eV": {"rev-vdW-DF2": -0.53, "r²SCAN+rVV10": -0.64, "optB88-vdW": -0.57, "RPBE": -0.55, "range": "0.11 eV, 19% of their mean size (0.11 eV without RPBE)", "signs": "agree"}, "rates": {"about": "By transition-state theory, at kT/h over the highest in free energy of the top and the two sides, with no tunnelling, diffusion or count of equivalent paths. Where two fragments meet, a constant is per site, and is to be multiplied by both coverages. The adsorbate's atoms vibrate harmonically on a rigid slab, with imaginary modes and those under 50 cm⁻¹ raised to that, which understates the entropy of what is loosely bound.", "°C": [200, 300, 400], "forward": {"rev-vdW-DF2_zero_point_change_to_the_top_eV": -0.05, "rev-vdW-DF2_prefactor_over_the_top_at_300_°C_per_s": "1.0e+13", "log10_rate_constant_per_s": {"rev-vdW-DF2": [12.3, 12.5, 12.6], "r²SCAN+rVV10": [11.8, 12.1, 12.2], "optB88-vdW": [12.2, 12.4, 12.6], "RPBE": [11.8, 12.1, 12.2], "range": [0.5, 0.4, 0.4], "range_without_RPBE": [0.5, 0.4, 0.4]}}, "backward": {"rev-vdW-DF2_zero_point_change_to_the_top_eV": -0.05, "rev-vdW-DF2_prefactor_over_the_top_at_300_°C_per_s": "6.0e+12", "log10_rate_constant_per_s": {"rev-vdW-DF2": [6.5, 7.6, 8.4], "r²SCAN+rVV10": [4.8, 6.2, 7.2], "optB88-vdW": [6.0, 7.2, 8.1], "RPBE": [5.7, 7.0, 7.9], "range": [1.7, 1.4, 1.2], "range_without_RPBE": [1.7, 1.4, 1.2]}}, "from_the_gas": {"about": "Of an ideal gas that is trapped at every collision, and then either leaves or takes this step, on 15 sites a nm².", "collisions_per_site_and_s_at_10_Pa": [9900.0, 9000.0, 8300.0], "log10_chance_per_collision": {"rev-vdW-DF2": [0.0, 0.0, 0.0], "r²SCAN+rVV10": [0.0, 0.0, 0.0], "optB88-vdW": [0.0, 0.0, 0.0], "RPBE": [-2.8, -2.8, -2.8], "range": [2.8, 2.8, 2.8], "range_without_RPBE": [0.0, 0.0, 0.0]}}}, "in_rev-vdW-DF2": {"apart": {"SiH3Cl*": "Si to 2 Ni; H to 1 Ni (×2)", "H*": "H to 1 Si", "SiH2Cl*": "Si to 1 Ni and 1 Si; H to 1 Ni"}, "along_the_path": {"before": {"eV_against_the_top_on_the_structures_mesh": -0.11, "parting_Si1–H4_Å": 1.71, "bonded": "Si to 2 Ni; H to 1 Ni (×2)"}, "top": {"eV_against_the_top_on_the_structures_mesh": 0.0, "parting_Si1–H4_Å": 2.23, "bonded": "Si to 2 Ni; H to 1 Ni (×2)"}, "after": {"eV_against_the_top_on_the_structures_mesh": -0.1, "parting_Si1–H4_Å": 2.76, "bonded": "Si to 2 Ni; H to 1 Ni; H to 2 Ni"}}, "at_the_top": {"bonds_to_the_slab_Å": {"Si1–Ni(s)": [2.23, 2.37], "H3–Ni(s)": [1.66], "H4–Ni(s)": [1.54]}, "own_bonds_Å": {"Si1–H2": 1.49, "Si1–H3": 1.63, "Si1–Cl5": 2.11}, "bader_charge_e": -0.09, "bader_charges_e": {"Si1": 2.0, "H2": -0.63, "H3": -0.54, "H4": -0.19, "Cl5": -0.74}, "work_function_eV": {"clean": 5.01, "with_it": 5.02}, "d_band_centre_of_the_bonded_atoms_when_clean_eV": -1.77, "largest_move_of_a_slab_atom_Å": 0.26, "wavenumbers_cm-1": "435i 48 65 129 208 308 449 463 485 686 754 1272 1480 1685 2172", "structure_Å": "Si1 0.00 0.00 1.99; H2 0.94 -0.11 3.13; H3 -0.41 -1.56 1.77; H4 0.76 1.98 1.28; Cl5 -1.80 0.71 2.84; Ni(s) -0.06 -1.49 0.15; Ni(s) 0.52 1.04 0.09"}}, "run_times": ["a search for a fragment's poses with the learned potential PET-MAD (85 atoms): 324 s on 16 vCPUs (Intel Xeon).", "a search for a step's saddles with the learned potential PET-MAD (85 atoms): 852 s on 16 vCPUs (AMD EPYC).", "rev-vdW-DF2 search for a saddle and its ends in our DFT code, with the learned potential PET-MAD choosing the steps (85 atoms): 1,878 s on 16 vCPUs (Intel Xeon).", "rev-vdW-DF2 relaxation of a slab in our DFT code (80 atoms): 40 s on 16 vCPUs (Intel Xeon).", "rev-vdW-DF2 single point on a slab in our DFT code, with a search for lower electronic states, 3 runs (80 to 85 atoms): 25 to 468 s each on 16 vCPUs (AMD EPYC, Intel Xeon).", "r²SCAN+rVV10 single point on a slab in our DFT code, with a search for lower electronic states, 2 runs (80 to 85 atoms): 243 to 442 s each on 16 vCPUs (Intel Xeon).", "optB88-vdW single point on a slab in our DFT code, with a search for lower electronic states, 2 runs (80 to 85 atoms): 48 to 62 s each on 16 vCPUs (AMD EPYC, Intel Xeon).", "RPBE single point on a slab in our DFT code, with a search for lower electronic states, 2 runs (80 to 85 atoms): 28 to 63 s each on 16 vCPUs (AMD EPYC, Intel Xeon).", "searches for saddles and their ends with a learned potential, and not DFT (85 atoms): 25 s on one shared H100.", "rev-vdW-DF2 force constants of an adsorbate by finite differences in our DFT code (85 atoms): 449 s on 16 vCPUs (AMD EPYC)."]}